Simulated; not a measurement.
{"formula": "Sc6Rh5Au", "space_group": "Cmmm", "property": "electric field gradients and quadrupole couplings", "method": {"name": "r²SCAN", "program": "dft", "known_error": "In our tests on 74 crystals, 83 quadrupole couplings of various elements lay typically 10% from the measured ones, and within 25% four times in five, though small ones can be far off."}, "notes": ["Spin–orbit coupling is left out, which can move the gradients at and beside Au. In our tests it moved some heavy elements' by next to nothing, and Bi's in Bi₂Se₃ by over half."], "caution": "Some of these results are doubtful; see the notes after them.", "structure": {"cell": {"a": 4.598, "b": 13.789, "c": 6.443}, "sites": [["Sc", "4k", 0, 0, 0.2432], ["Sc", "8n", 0, 0.3303, 0.248], ["Rh", "2b", 0.5, 0, 0], ["Rh", "4i", 0, 0.1661, 0], ["Rh", "4j", 0, 0.1671, 0.5], ["Au", "2c", 0.5, 0, 0.5]], "relaxed_in": "r²SCAN", "starting_structure": "a calculated one from the Alexandria database"}, "values": {"sites": null}, "ground_state": {"method": "r²SCAN", "program": "dft", "energy_above_hull_meV_per_atom": 35, "magnetic_order": "none"}, "notes_on_the_results": {"notes": ["The gradients are for atoms at rest. Vzz is the tensor's principal value of largest size, in 10²¹ V/m², and η its asymmetry. C_Q is the size of eQVzz/h, for ¹⁹⁷Au, which has spin 3/2 and Q = +547 mb (Stone, IAEA, INDC(NDS)-0833, 2021). A site's number counts its element's sites in the structure's order. None is given as a value, since a gradient at Au didn't settle.", "The gradient at Au didn't settle, since its Vzz of about −0.60 changes by 1.62 on a coarser mesh of k-points.", "Vzz at other sites: Sc1 −0.45, Sc2 +0.37 (with η = 0.87, so of unsure sign), Rh1 −1.41, Rh2 −1.65, Rh3 −1.38. Vzz at Rh1 is unsure, since it changes much with the k-points.", "At another element's site that isn't called unsure, a coarser mesh of k-points may change the gradient by up to a quarter, or by 0.04 × 10²¹ V/m² where it is small."]}, "run_times": {"this_property": ["r²SCAN single point with electric field gradients (12 atoms, 900 k-points, 800 eV cutoff): 48 s on 16 vCPUs (AMD EPYC).", "r²SCAN single point with electric field gradients (12 atoms, 432 k-points, 800 eV cutoff): 87 s on 4 vCPUs (AMD EPYC).", "Together these used 19 vCPU-minutes."]}}